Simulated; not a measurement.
{"material": "amorphous Ta₆₂Cu₂₃Ir₈Pt₇", "nominal_atomic_percent": {"Cu": 23.0, "Ir": 8.0, "Pt": 7.0, "Ta": 62.0}, "how_its_cells_were_made": "The learned potential PET-MAD-S 1.6 cooled 6 melts of about 100 atoms (starting temperature 2500 to 3000 K) at 20 to 24 K/ps, with its pressure corrected to DFT's, to 45% of their starting temperature, and then to 300 K in a few ps. VASP, in r²SCAN at one k-point, without spin, then relaxed each glass's atoms and volume at 0 K. So fast a quench leaves more disorder than a real glass has, and the composition may really crystallise or unmix.", "cell": "Number 4 of 6. One cell's values scatter about the glass's.", "atoms_in_the_cell": {"Cu": 23, "Ir": 8, "Pt": 7, "Ta": 63}, "structure": {"method": "A learned potential's quench, relaxed in r²SCAN by VASP.", "cubic_cell_side_angstrom": 11.848, "positions_angstrom": {"Cu": [[3.66, 1.07, 6.69], [4.19, 6.12, 5.53], [5.88, 4.65, 0.72], [10.36, 11.01, 0.11], [6.79, 7.05, 8.74], [9.29, 6.31, 8.31], [5.95, 11.29, 10.25], [8.52, 10.86, 10.07], [8.96, 1.65, 1.46], [9.19, 2.79, 3.43], [8.62, 11.71, 7.79], [2.42, 4.88, 6.5], [6.74, 10.14, 8.25], [0.32, 9.56, 7.13], [8.15, 4.46, 1.77], [4.06, 3.04, 1.73], [6.52, 2.58, 2.04], [11.22, 7.13, 3.5], [2.17, 0.98, 4.95], [0.56, 0.17, 10.91], [4.42, 10.97, 8.1], [4.97, 8.88, 9.58], [7.29, 1.36, 9.44]], "Ir": [[8.4, 9.47, 1.17], [3.0, 8.22, 11.71], [7.86, 3.04, 11.42], [2.17, 1.4, 2.47], [1.19, 4.38, 11.08], [3.95, 4.21, 10.84], [8.25, 7.55, 6.19], [0.19, 5.0, 5.28]], "Pt": [[5.12, 10.88, 5.37], [0.13, 0.16, 6.35], [1.08, 3.77, 1.84], [0.89, 8.8, 4.72], [7.58, 3.02, 7.43], [3.21, 10.91, 3.45], [4.47, 7.39, 2.15]], "Ta": [[10.35, 10.04, 5.4], [0.49, 6.54, 0.98], [10.8, 7.16, 6.08], [5.15, 9.57, 0.45], [11.66, 2.22, 4.23], [10.85, 4.68, 3.0], [9.66, 1.27, 10.72], [9.13, 9.09, 8.02], [8.01, 5.75, 11.07], [6.2, 4.14, 9.48], [7.11, 3.23, 4.77], [4.66, 3.5, 6.42], [11.63, 1.37, 1.3], [0.46, 11.33, 3.65], [2.52, 9.09, 8.83], [1.97, 8.53, 2.25], [1.99, 6.21, 3.75], [7.3, 8.63, 10.81], [4.94, 8.46, 6.94], [2.14, 6.48, 9.98], [9.28, 3.84, 9.31], [6.67, 5.45, 6.59], [1.77, 11.01, 1.09], [6.98, 7.08, 1.6], [3.09, 5.43, 1.15], [9.66, 6.76, 1.28], [6.36, 0.92, 6.63], [11.84, 4.98, 8.02], [6.32, 9.93, 2.97], [7.05, 0.65, 3.63], [2.06, 7.39, 6.75], [0.09, 2.52, 9.78], [11.69, 7.8, 8.79], [7.64, 10.23, 5.56], [4.57, 1.64, 9.0], [9.21, 0.97, 5.43], [3.75, 8.54, 4.45], [9.4, 11.34, 3.0], [9.93, 8.58, 10.83], [4.62, 0.32, 1.59], [4.66, 1.79, 4.15], [10.41, 1.84, 7.73], [2.56, 1.84, 11.56], [10.92, 5.86, 10.51], [8.82, 8.45, 3.61], [2.61, 3.61, 4.09], [8.35, 5.73, 4.02], [1.83, 0.38, 8.57], [4.29, 6.0, 8.23], [2.59, 3.55, 8.73], [5.46, 2.08, 11.49], [10.38, 3.8, 0.31], [11.14, 9.29, 1.97], [11.05, 10.93, 9.01], [1.08, 2.71, 6.62], [0.69, 9.26, 11.08], [5.17, 6.68, 11.04], [6.25, 7.42, 4.4], [7.3, 11.76, 0.58], [5.22, 4.8, 3.46], [3.39, 11.11, 10.66], [2.58, 10.41, 6.3], [9.68, 4.08, 6.12]]}}, "density": {"method": "The volume that VASP's r²SCAN gave after the learned potential's quench.", "known_error": "Against 31 measured amorphous metals it was 3% high on average, and its root-mean-square error in a change was 9%.", "g_per_cm3": 15.7}, "resistivity": {"method": "Calculated by the Kubo–Greenwood formula, in r²SCAN without spin, by our plane-wave PAW DFT code, at 500 eV on a shifted 3×3×3 mesh. The formula's delta function is broadened to a half-width of 0.1 eV at 1/e of its height. The conductivity is averaged over the axes. The structure is VASP's relaxed one, with no thermal motion, so the temperature enters only by the Fermi function. Spin–orbit coupling, localisation beyond the cell, and a real sample's impurities, voids and surfaces are left out.", "known_error": "It narrowly missed our bar on 93 measured amorphous metals with under 40% of Mn, Fe and Co. It was about 10% low on average, and the root-mean-square error of the logarithm was 26% (32% among films), against 53% for one constant. By a split made afterwards, the 71 that are based on transition metals give 21% against 28%, with 83% of clearly different pairs in the right order, where our bar is 85%. All ten that measure over 300 µΩ cm came out at 0.4 to 0.7 of that. Only one of the 93 held nitrogen, and none was a boride or phosphide of an early transition metal.", "cautions": ["Some of these results are doubtful; see the notes after them."], "at_300_k_microohm_cm": 152.0, "at_other_broadenings_microohm_cm": {"0.05 eV": 154.0, "0.2 eV": 143.0, "0.4 eV": 142.0}, "notes_on_the_results": {"cautions": ["In this cell, Bragg reflections are stronger than in most of our glasses, and such partial order can lower the resistivity.", "Among the checked alloys that were calculated at 100 to 200 µΩ cm, one constant did as well as this method (22%), so a small difference from another such alloy may not be real."]}}, "density_of_states": {"method": "Our sums over the same levels, in r²SCAN without spin, by our plane-wave PAW DFT code, each broadened by exp(−x²/s²) with s = 0.15 eV, and counting both spins.", "known_error": "It wasn't checked against measurements. A measured Sommerfeld coefficient is larger than the bare one, by the electrons' coupling to vibrations and spins.", "at_the_fermi_level_per_ev_and_atom": 0.76}, "run_times": ["r²SCAN ground state and Kubo–Greenwood sums in our DFT code (101 atoms): 529 s on 16 vCPUs (AMD EPYC)."]}